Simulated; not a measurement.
{"material": "amorphous Zr₆₃Si₂₉Y₈ oxide", "nominal_atomic_percent": {"O": 66.22, "Si": 9.8, "Y": 2.7, "Zr": 21.28}, "how_its_cells_were_made": "The learned potential PET-MAD-S 1.6 cooled 6 melts of about 99 atoms (starting temperature 3700 to 4300 K) at 81 to 94 K/ps, with its pressure corrected to DFT's, to 45% of their starting temperature, and then to 300 K in a few ps. VASP, in r²SCAN+rVV10 without spin, then relaxed each glass's atoms and volume at 0 K. Springs kept the hot anions from pairing. So fast a quench leaves more disorder than a real glass has, and the composition may really crystallise or unmix.", "cell": "Number 3 of 6. One cell's values scatter about the glass's.", "atoms_in_the_cell": {"O": 65, "Si": 10, "Y": 2, "Zr": 21}, "structure": {"method": "A learned potential's quench, last relaxed in r²SCAN+rVV10 by our DFT code.", "cubic_cell_side_angstrom": 10.731, "positions_angstrom": {"O": [[10.01, 7.1, 3.96], [6.7, 10.4, 0.65], [9.19, 4.03, 0.08], [3.15, 3.83, 2.01], [1.89, 0.05, 7.13], [8.15, 6.14, 5.52], [10.03, 8.58, 10.08], [5.71, 4.87, 1.68], [9.2, 7.64, 1.72], [5.09, 1.88, 0.28], [4.67, 2.66, 4.13], [1.52, 4.28, 8.21], [7.3, 1.23, 4.28], [9.17, 5.83, 8.24], [3.03, 1.23, 1.87], [9.15, 10.25, 3.79], [10.4, 10.69, 8.54], [4.15, 9.48, 7.6], [1.77, 1.02, 4.28], [6.69, 6.77, 7.54], [1.06, 9.84, 1.54], [3.11, 5.79, 3.69], [7.54, 6.91, 10.02], [4.2, 8.31, 2.78], [3.38, 5.9, 7.56], [1.52, 4.2, 0.02], [9.14, 8.68, 6.02], [6.24, 7.7, 1.27], [6.51, 4.29, 4.44], [8.91, 0.42, 6.56], [0.87, 9.14, 4.73], [1.72, 1.06, 10.23], [6.71, 1.6, 7.58], [6.85, 9.13, 3.41], [0.14, 2.07, 6.03], [3.61, 9.77, 4.84], [8.25, 5.4, 3.03], [9.68, 3.03, 8.18], [10.68, 2.87, 3.55], [7.4, 2.25, 9.87], [4.51, 7.0, 9.5], [9.16, 10.13, 1.27], [4.83, 0.87, 5.83], [0.3, 8.18, 7.55], [5.22, 3.66, 7.08], [0.83, 6.49, 9.52], [6.05, 9.23, 6.08], [6.02, 6.68, 3.76], [4.08, 7.35, 5.66], [10.61, 5.33, 2.03], [1.74, 9.02, 9.66], [6.72, 4.78, 9.26], [3.01, 6.42, 0.66], [8.06, 2.16, 1.74], [3.82, 1.81, 8.85], [7.84, 9.86, 9.16], [1.55, 7.56, 2.59], [5.33, 0.35, 2.45], [4.14, 10.15, 10.71], [1.33, 6.63, 5.63], [4.27, 4.23, 10.06], [10.55, 4.67, 6.2], [2.13, 3.5, 5.0], [8.39, 3.16, 5.83], [9.63, 1.49, 10.44]], "Si": [[5.19, 0.35, 0.8], [4.62, 10.02, 6.1], [1.01, 2.37, 4.64], [0.5, 8.04, 9.14], [9.53, 6.34, 2.61], [9.82, 3.24, 6.58], [7.23, 5.75, 4.31], [7.61, 6.02, 8.63], [5.8, 8.03, 2.81], [8.54, 2.57, 0.23]], "Y": [[8.62, 3.16, 3.61], [2.85, 8.61, 0.99]], "Zr": [[8.48, 0.88, 8.54], [2.91, 0.08, 8.79], [1.87, 5.45, 1.99], [5.6, 2.87, 8.92], [0.11, 10.19, 6.58], [3.03, 2.49, 0.36], [3.71, 0.93, 3.75], [6.16, 2.52, 5.81], [5.73, 5.96, 0.06], [10.55, 4.53, 9.41], [7.81, 9.96, 5.37], [10.55, 9.02, 2.92], [9.99, 6.85, 6.05], [2.83, 5.51, 9.49], [4.83, 7.42, 7.45], [4.61, 4.49, 3.27], [8.0, 8.78, 0.08], [2.62, 7.87, 4.42], [7.57, 0.21, 2.49], [0.08, 10.58, 10.62], [2.01, 4.92, 6.36]]}}, "density": {"method": "The volume that VASP's r²SCAN+rVV10 gave after the learned potential's quench.", "known_error": "It was 4% from the measured density (root mean square) in 45 oxide glasses and dense films.", "g_per_cm3": 4.59}, "thermal_conductivity": {"method": "Calculated by the harmonic theory of Allen and Feldman, in r²SCAN+rVV10 without spin, by our plane-wave PAW DFT code. That relaxed the cell's atoms again at its volume, to 0.003 eV/Å, and found its force constants by perturbation theory, at 500 eV and Γ. They were interpolated to 4×4×4 wavevectors, with the long-ranged forces of the Born charges. A mode's diffusivity sums its couplings to the others by the heat flux, and we gave that sum's delta function a Gaussian's standard deviation of 1.3 meV, which is four spacings of the lower half of the modes. The modes have Bose–Einstein statistics, and the structure is frozen at every temperature. Anharmonicity, the long free paths of sound waves, any electrons' heat and a film's interfaces are left out.", "known_error": "It usually reads low, and it failed its check on films. For about 55 bulk oxide glasses at room temperature, it gave a median 0.8 of the measured value, and 0.65 to 1.1 for eight in ten. About a quarter of those were measured as diffusivities, which we multiplied by our own heat capacities. For 19 oxide and nitride films the median was 0.8 too, but that range was 0.5 to 1.6, and it predicted the changes between one laboratory's films no better than assuming none. In–Zn and In–Ga–Zn oxides read 0.45 to 0.75, and no oxide of Hf or Zr could be checked. Other temperatures are nearly unchecked, and the cold values can be much lower still, as Si₃N₄'s was at 100 K.", "at_300_k_w_per_m_k": 0.887, "along_x_y_and_z_at_300_k_w_per_m_k": [0.944, 0.821, 0.897], "by_temperature_w_per_m_k": {"100 K": 0.432, "150 K": 0.609, "200 K": 0.735, "250 K": 0.823, "300 K": 0.887, "400 K": 0.968, "500 K": 1.01, "600 K": 1.04}}, "dielectric_response": {"method": "Perturbation theory in r²SCAN+rVV10 by our DFT code, on a shifted 2×2×2 mesh, with the ions' part from the harmonic modes at Γ. One soft mode can dominate that part in a cell.", "known_error": "These weren't themselves checked against measurements. In 356 oxide cells both constants were a median 2% above those of a method in VASP, whose static constant erred by about 25% against measured oxides. That one was 1.6 to 1.8 times too high for five of nine films with much La or Zr, and only 0.4 to 0.6 of the four highest measured constants, those of Nb₂O₅, SrTa₂O₆, LaLuO₃ and a bismuth borate.", "electronic_dielectric_constant": 3.89, "static_dielectric_constant": 15.3, "mean_born_charges_e": {"O": -2.27, "Si": 3.49, "Y": 3.76, "Zr": 5.01}}, "run_times": ["r²SCAN+rVV10 relaxation, perturbation theory with a field and Allen–Feldman sums in our DFT code (98 atoms): 490 s on 16 vCPUs (AMD EPYC)."]}